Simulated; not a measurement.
{"formula": "ZnGa2TeSe3", "space_group": "P1", "property": "second-order optical susceptibility", "method": {"name": "r²SCAN perturbation theory to third order, for the electrons at low frequency with the ions held, on the structure from r²SCAN+rVV10", "program": "The DFT code, with our own scripts for the figures over directions", "known_error": "In our tests on 17 crystals with gaps over 1.5 eV in r²SCAN, a main entry was typically 15% from the one measured with infrared light and at worst 3 times it, in NaNO₂, and small entries were far rougher."}, "notes": ["The response has local fields but no excitons, and keeps r²SCAN's own gap, which is about 1.8 eV on its k-mesh, though a mesh can miss the band edges.", "d is half of χ⁽²⁾, in Voigt's notation with x along a and y in the plane of a and b. Symmetry, and Kleinman's at low frequency, gives the entries that aren't listed, and all change sign in the inverted crystal.", "A powder's d is Kurtz and Perry's root mean square over orientations, which ignores phase matching. The largest d is a size, without its sign.", "The values leave out spin–orbit coupling.", "The remaining notes are on the crystal's structure and ground state.", "The gap in r²SCAN+rVV10 is typically 20 to 30% too narrow, by our tests.", "With spin–orbit coupling a gap in r²SCAN+rVV10 is usually too narrow, so it needn't be nearer the real one than the gap without."], "values": {"powder_d_pm_per_V": 42.0, "largest_d_with_pump_and_harmonic_polarised_alike_pm_per_V": 65.9, "light_polarised_for_that_d": "at θ = 55° from z and φ = −128° from x", "d_pm_per_V": {"d14": -47.9, "d32": -11.7, "d11": -8.18, "d23": 7.09, "d13": -6.23, "d12": 3.98, "d33": -3.72, "d31": 1.51, "d16": 1.31, "d22": 0.99}, "refractive_indices_for_light_polarised": {"at θ = 77° from z and φ = −36° from x": 2.702, "at θ = 58° from z and φ = 62° from x": 2.709, "at θ = 35° from z and φ = −145° from x": 2.762}, "miller_ratio_pm_per_V": 0.159}, "structure": {"cell": {"a": 5.637, "b": 5.667, "c": 6.764, "alpha": 113.46, "beta": 113.7, "gamma": 91.03}, "sites": [["Zn", "1a", 0, 0, 0], ["Ga", "1a", 0.5183, 0.486, 0.0026], ["Ga", "1a", 0.7764, 0.2599, 0.5149], ["Te", "1a", 0.3804, 0.8599, 0.284], ["Se", "1a", 0.1441, 0.1124, 0.7433], ["Se", "1a", 0.6214, 0.6186, 0.7418], ["Se", "1a", 0.9036, 0.3896, 0.2647]], "relaxed_in": "r²SCAN+rVV10", "starting_structure": "a calculated one from the Open Quantum Materials Database"}, "ground_state": {"method": "r²SCAN+rVV10", "program": "dft", "energy_above_hull_meV_per_atom": 13, "magnetic_order": "none"}, "notes_on_the_results": {"notes": ["Miller's ratio is the powder's d over the cube of the mean linear susceptibility. The run bounds its own numerical error at 0.04 pm/V in an entry of d."]}, "run_times": {"this_property": ["r²SCAN DFPT Raman tensors and χ⁽²⁾ with their ground state (7 atoms, 4×4×4 k-mesh, 504-point k-mesh for the density and further k-points of its own for the field's response): 8.4 min on 16 vCPUs (AMD EPYC)."]}}